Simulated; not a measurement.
{"conductor": "Nb (bcc)", "space_group": "Im-3m (229)", "shape": "a free-standing wire along [100]", "atoms_in_the_bare_cut's_repeat": "Nb60", "nominal_diameter_nm_at_r²SCAN's_lattice": 2.05, "series": ["The wires of Nb (bcc) along [100]"], "about": "The ballistic conductance counts the channels that are open along the current, with the atoms at rest. It's the most that this perfect periodic structure could pass, with ideal contacts, and isn't a resistivity: a real line conducts far less once it's longer than a mean free path, and roughness can scatter its surface's states most.", "method": "Plane-wave PAW DFT in VASP, in r²SCAN, PBEsol and RPBE, at 450 eV, with the datasets Nb_pv, about 11 Å of vacuum and no dipole correction. The structure is r²SCAN's, and in PBEsol and RPBE it's scaled evenly to that method's own bulk volume, without being relaxed again. The self-consistent run, which gives the work function, has a Gaussian smearing of 0.06 eV, and k-points that span 60 Å or more. In its fixed potential we took the bands and their slopes at 57 k-points in r²SCAN, on a mesh that is 3 times as fine near the Fermi level. Our own script then continued each level linearly across its cell of that mesh, found the chemical potential at 300 K, and averaged the number of open channels over the electrons' energies. The bulk's values are calculated likewise, along the same direction. The nominal diameter and cross-section are those of a cylinder that holds the conductor's atoms at the bulk's mean volume for an atom. The excess energy is at 0 K, over as much of the bulk crystal as its atoms make. 1 fΩ m² is 10⁻¹⁵ Ω m², and one quantum is 77.5 µS.", "structure_found_by": "Of the round cuts of about this diameter through the crystal, we took the one that breaks the fewest bonds for its girth, by a count of bonds and not by DFT. It keeps r²SCAN's bulk lattice along its axis, in the shortest repeat. PBEsol relaxed all its atoms, both as cut and from a shaken start with no symmetry. The shaken one ended no lower, to within 15 meV, so r²SCAN then relaxed the other. Longer repeats and other packings weren't searched, so it needn't be the lowest form, and a real wire might reconstruct or break up. r²SCAN's relaxation has 0.1 eV of smearing, and k-points that span 40 Å or more. With those it also tried a start with parallel moments and one with mixed signs. No moment of 0.1 μB stayed that lowers the cell by 3 meV, so the final runs start with no spin.", "tests": "Our sums gave free electrons' exact conductance within 1% in one, two and three dimensions, but they can miscount at a node or a small gap, usually upwards, unless the mesh there is very fine. Several metals' bulk conductances are within about 1% of those that a second code, our DFT code, gave by another method, and CoSi's and CuAl2's within 3%. A finer mesh moved most tested bulks' by at most about 1%. In six wires, of Cu, Ru, Mo, NiAl, CoSi and NbAs, a cutoff of 600 eV, 5 Å more vacuum or denser k-points in the self-consistent run moved r²SCAN's conductance by at most 1.3%, its excess energy by 0.2% and its work function by 0.09 eV (2%). Two other settings matter more. ", "lab_check": "The conductance hasn't been checked against measurements. The work functions missed our check, on 24 clean faces of ten elements, in films of 1.5 nm or more, against Derry, Kern and Worth's recommended values (as arXiv:1902.07811 quotes them). On average r²SCAN's were 0.28 eV (5.9%) off, PBEsol's 0.20 eV (4.2%) and RPBE's 0.41 eV (8.7%), mostly too low, where our mark was 5%. Their changes between faces were 38 to 43% off, against a mark of 35%, though about 89% had the right sign.", "results": {"r²SCAN": {"ballistic_conductance_along": {"[100]": {"in_quanta_of_2e2_over_h": 49.9, "per_area_of_the_cross_section_per_fOhm_m2": 1.17, "the_bulk's_per_fOhm_m2": 1.91, "over_the_bulk's": 0.613, "quanta_with_the_chemical_potential_shifted_by_eV": {"-0.2": 59.0, "-0.1": 53.7, "+0.1": 48.8, "+0.2": 52.7}, "conductivity_over_the_bulk's_if_all_states_had_one_lifetime": 0.466}}, "density_of_states_at_the_chemical_potential_per_eV_and_atom_of_the_conductor": 1.15, "the_bulk's_density_of_states": 1.43, "work_function_eV": 3.97, "excess_energy_eV_per_atom": 0.522, "excess_energy_per_nominal_surface_J_m2": 2.35}, "PBEsol": {"lengths_scaled_by": 0.9894, "ballistic_conductance_along": {"[100]": {"in_quanta_of_2e2_over_h": 49.2, "per_area_of_the_cross_section_per_fOhm_m2": 1.18, "the_bulk's_per_fOhm_m2": 1.98, "over_the_bulk's": 0.596, "quanta_with_the_chemical_potential_shifted_by_eV": {"-0.2": 61.4, "-0.1": 56.4, "+0.1": 48.6, "+0.2": 49.6}, "conductivity_over_the_bulk's_if_all_states_had_one_lifetime": 0.446}}, "density_of_states_at_the_chemical_potential_per_eV_and_atom_of_the_conductor": 1.16, "the_bulk's_density_of_states": 1.44, "work_function_eV": 4.06, "excess_energy_eV_per_atom": 0.54, "excess_energy_per_nominal_surface_J_m2": 2.48}, "RPBE": {"lengths_scaled_by": 1.0061, "ballistic_conductance_along": {"[100]": {"in_quanta_of_2e2_over_h": 49.5, "per_area_of_the_cross_section_per_fOhm_m2": 1.15, "the_bulk's_per_fOhm_m2": 1.89, "over_the_bulk's": 0.605, "quanta_with_the_chemical_potential_shifted_by_eV": {"-0.2": 59.5, "-0.1": 55.0, "+0.1": 48.8, "+0.2": 51.6}, "conductivity_over_the_bulk's_if_all_states_had_one_lifetime": 0.461}}, "density_of_states_at_the_chemical_potential_per_eV_and_atom_of_the_conductor": 1.24, "the_bulk's_density_of_states": 1.55, "work_function_eV": 3.82, "excess_energy_eV_per_atom": 0.463, "excess_energy_per_nominal_surface_J_m2": 2.05}}, "agreement_on_the_conductance_per_area": {"[100]": {"range_across_methods_as_percent_of_their_mean": 3, "it_is": "below the bulk's in every method"}}, "inside_the_wire": {"about": "In r²SCAN. The shares of the conductance along [100] weigh each state by its projections on the atoms' spheres, which favour d orbitals.", "a_bond_joins_atoms_of_the_ideal_cut_within_A": 3.45, "percent_of_the_bulk's_bonds_lost": 14, "mean_change_in_a_bond's_length_percent": -1.2, "widest_distance_across_between_nuclei_A": 19.5, "percent_of_atoms_that_lost_a_bond": 47, "percent_of_the_conductance_on_those": 45}, "structure_in_r²SCAN": {"repeat_A": [[3.3199, 0.0, 0.0]], "currents'_directions": {"[100]": [1.0, 0.0, 0.0]}, "atoms_A": [["Nb", 0.0, 6.645, 12.355], ["Nb", 1.66, 8.955, 12.355], ["Nb", 1.66, 6.645, 14.665], ["Nb", 0.0, 8.955, 14.665], ["Nb", 1.66, 6.643, 10.013], ["Nb", 1.66, 4.303, 12.353], ["Nb", 0.0, 8.957, 10.013], ["Nb", 0.0, 4.303, 14.667], ["Nb", 0.0, 11.297, 12.353], ["Nb", 0.0, 6.643, 17.007], ["Nb", 1.66, 11.297, 14.667], ["Nb", 1.66, 8.957, 17.007], ["Nb", 0.0, 4.341, 10.051], ["Nb", 1.66, 11.259, 10.051], ["Nb", 1.66, 4.341, 16.969], ["Nb", 0.0, 11.259, 16.969], ["Nb", 0.0, 6.664, 7.657], ["Nb", 0.0, 1.946, 12.374], ["Nb", 1.66, 8.936, 7.657], ["Nb", 1.66, 1.946, 14.646], ["Nb", 1.66, 13.654, 12.374], ["Nb", 1.66, 6.664, 19.363], ["Nb", 0.0, 8.936, 19.363], ["Nb", 0.0, 13.654, 14.646], ["Nb", 1.66, 4.349, 7.715], ["Nb", 1.66, 2.004, 10.058], ["Nb", 0.0, 11.251, 7.714], ["Nb", 0.0, 2.004, 16.962], ["Nb", 0.0, 13.596, 10.058], ["Nb", 0.0, 4.348, 19.306], ["Nb", 1.66, 13.596, 16.962], ["Nb", 1.66, 11.251, 19.305], ["Nb", 0.0, 2.024, 7.734], ["Nb", 1.66, 6.667, 5.367], ["Nb", 1.66, -0.343, 12.377], ["Nb", 0.0, 8.933, 5.366], ["Nb", 0.0, -0.343, 14.643], ["Nb", 1.66, 13.576, 7.734], ["Nb", 1.66, 2.024, 19.286], ["Nb", 0.0, 15.943, 12.377], ["Nb", 0.0, 6.667, 21.654], ["Nb", 1.66, 15.943, 14.643], ["Nb", 1.66, 8.933, 21.653], ["Nb", 0.0, 13.576, 19.285], ["Nb", 0.0, 4.347, 5.371], ["Nb", 0.0, -0.339, 10.056], ["Nb", 1.66, 11.253, 5.371], ["Nb", 1.66, -0.339, 16.964], ["Nb", 1.66, 15.939, 10.056], ["Nb", 1.66, 4.347, 21.649], ["Nb", 0.0, 15.939, 16.964], ["Nb", 0.0, 11.253, 21.649], ["Nb", 1.66, 2.222, 5.532], ["Nb", 1.66, -0.178, 7.932], ["Nb", 0.0, 13.378, 5.532], ["Nb", 0.0, -0.178, 19.089], ["Nb", 0.0, 15.778, 7.931], ["Nb", 0.0, 2.222, 21.488], ["Nb", 1.66, 15.778, 19.089], ["Nb", 1.66, 13.378, 21.488]]}, "run_times": ["r²SCAN relaxation of a bulk crystal, in VASP, 2 runs (1 atoms): 17 to 34 s each on 16 vCPUs (AMD EPYC).", "r²SCAN bands of a bulk crystal, in VASP (1 atoms): 292 s on 16 vCPUs (Intel Xeon).", "PBEsol relaxation of a bulk crystal, in VASP, 2 runs (1 atoms): 4 to 11 s each on 16 vCPUs (AMD EPYC).", "PBEsol bands of a bulk crystal, in VASP (1 atoms): 96 s on 16 vCPUs (AMD EPYC).", "RPBE relaxation of a bulk crystal, in VASP, 2 runs (1 atoms): 6 to 15 s each on 16 vCPUs (AMD EPYC, Intel Xeon).", "RPBE bands of a bulk crystal, in VASP (1 atoms): 129 s on 16 vCPUs (AMD EPYC).", "PBEsol relaxation of a wire, in VASP, 2 runs (60 atoms): 10,314 to 11,350 s each on 32 vCPUs (AMD EPYC).", "r²SCAN relaxation of a wire, in VASP (60 atoms): 9,062 s on 32 vCPUs (AMD EPYC).", "r²SCAN single point of a wire, in VASP, 2 runs (60 atoms): 25,637 to 50,194 s each on 32 vCPUs (Intel Xeon).", "r²SCAN bands of a wire, in VASP (60 atoms): 25,870 s on 32 vCPUs (AMD EPYC).", "r²SCAN single point of a bulk crystal, in VASP (1 atoms): 33 s on 16 vCPUs (Intel Xeon).", "PBEsol bands of a wire, in VASP (60 atoms): 39,465 s on 32 vCPUs (Intel Xeon).", "PBEsol single point of a bulk crystal, in VASP (1 atoms): 13 s on 16 vCPUs (Intel Xeon).", "RPBE bands of a wire, in VASP (60 atoms): 23,931 s on 32 vCPUs (AMD EPYC).", "RPBE single point of a bulk crystal, in VASP (1 atoms): 15 s on 16 vCPUs (AMD EPYC)."]}